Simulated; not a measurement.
{"formula": "Ti2CoB2", "space_group": "P4/mbm", "property": "magnetic ground state among collinear orders", "method": {"name": "r²SCAN", "program": "dft", "known_error": "On metals of V to Ni other than oxides and halides in our tests, it told rightly whether a magnet has a net moment or is an antiferromagnet in 82 of 96, made strong magnets' net moments 14% too large on average, and gave moments to 13 of 22 that have no magnetic order. Its competing phases and elements may have used any of our builds. Put on one zero, their energies agreed within 0.13 meV per atom in nine of ten, but about one magnetic run in fifty ended in another state."}, "notes": ["The moments are spins alone, and a site's is that within a sphere whose radius is about 0.4 of its atom's shortest bond.", "The polarisation is averaged over about 0.1 eV.", "Moments that are too large can reverse the polarisation's sign, as they do in iron.", "r²SCAN puts the magnetic metals Cr, Fe and Co too low in energy beside many of their compounds, so one that has been made can seem unstable, most of all where that element is among its competing phases.", "In our tests r²SCAN made most magnetic metals' net moments too large, a few by over half. A weak moment can be several times too large, and even a large one may not be real."], "caution": "Some of these results are doubtful; see the notes after them.", "structure": {"cell": {"a": 5.728, "c": 3.169}, "sites": [["Ti", "4g", 0.18, 0.68, 0], ["Co", "2b", 0, 0, 0.5], ["B", "4h", 0.3915, 0.8915, 0.5]], "relaxed_in": "r²SCAN", "starting_structure": "a calculated one from the Alexandria database"}, "values": {"magnetic_order": "ferromagnetic", "kind_of_order_is_decided_in_this_method": true, "net_moment_μB_per_formula_unit": 1.16, "magnetisation_T": 0.26, "site_moments_μB": {"Co": 1.3}, "spin_polarisation_at_fermi_level_percent": 51, "list_of_orders": [{"order": "parallel spins", "energy_meV_per_magnetic_atom": 0}, {"order": "spins opposed in none of the Co–Co pairs at 3.17 Å, all at 4.05 Å and none at 5.73 Å", "energy_meV_per_magnetic_atom": 8.0}, {"order": "spins opposed in none of the Co–Co pairs at 3.17 Å, half at 4.05 Å and half at 5.73 Å", "energy_meV_per_magnetic_atom": 11.8}, {"order": "spins opposed in half of the Co–Co pairs at 3.17 Å, none at 4.05 Å and none at 5.73 Å", "energy_meV_per_magnetic_atom": 12.5}, {"order": "spins opposed in all of the Co–Co pairs at 3.17 Å, none at 4.05 Å and none at 5.73 Å", "energy_meV_per_magnetic_atom": 60}]}, "ground_state": {"method": "r²SCAN", "program": "dft", "energy_above_hull_meV_per_atom": 45}, "notes_on_the_results": {"notes": ["By their coarse meshes of k-points, the list's energies can be several meV off.", "This is the lowest state found from ten collinear starts. The list's distances and energies, per Co, are from rougher runs with fewer k-points, on the structure relaxed from parallel spins. With the two compared states relaxed and with the full k-points, the best other state lies 4.8 meV per Co higher. The list leaves out further states, from +25 up."]}}